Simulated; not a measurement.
{"formula": "CaPdO3", "space_group": "R-3", "property": "relaxed structure and formation energy", "method": {"name": "r²SCAN", "program": "dft", "known_error": "On oxides and halides in our tests, it missed measured formation enthalpies by 0.07 eV per atom and volumes by 1% on average. Its competing phases and elements may have used any of our builds. Put on one zero, their energies agreed within 0.13 meV per atom in nine of ten, but about one magnetic run in fifty ended in another state."}, "notes": ["A learned potential took the relaxation's first steps, and DFT finished it. No distortion of lower symmetry was looked for, except any that an order of spins or orbitals brings, so the crystal may be unstable against one.", "The hull is built from a list of measured and predicted phases of these elements, in the same method. Most of those were relaxed by a learned potential and then loosely by DFT, which in a few left the potential's cell as it was.", "In our tests the cohesive energies of 22 transition metals missed by 0.4 eV per atom on average, and a compound carries its elements' errors in proportion.", "The formation energy is relative to fcc Ca, fcc Pd (ferromagnetic in r²SCAN, unlike the real metal; the moments lower that metal by about 10 meV per Pd atom) and O₂ molecules.", "In our tests on compounds of Rh, Ir, Pd, Pt or Au with oxygen or a halogen, the gap in r²SCAN was typically 30 to 50% narrower than HSE06's, which may itself be too wide."], "values": {"formation_energy_eV_per_atom": -1.622, "energy_above_hull_meV_per_atom": 70, "cohesive_energy_eV_per_atom": 4.56, "band_gap_eV": 1.66, "gap_is_direct": false, "least_direct_gap_eV": 1.69, "density_g_per_cm3": 5.15, "volume_Å3_per_atom": 12.54, "magnetic_order": "none", "dimensions_of_bonding": 3, "is_polar": false, "nearest_neighbours_Å": {"Pd–O": 2.01, "Ca–O": 2.22}, "neighbours": {"Ca": "6 O (3 at 2.22 and 3 at 2.46 Å) [CaO₆ octahedron, uneven bonds, angles 70 to 103°]", "Pd": "6 O (3 at 2.01 and 3 at 2.04 Å) [PdO₆ octahedron, angles 80 to 97°]", "O": "2 Pd at 2.01 and 2.04 Å and 2 Ca at 2.22 and 2.46 Å"}, "shortest_distances_of_other_pairs_Å": {"Ca–Pd": 3.03, "Pd–Pd": 3.11, "Ca–Ca": 3.23}, "lowest_mixture_of_other_formulas": [{"formula": "Ca2Pd3O8", "space_group": "R-3m", "share_of_atoms": 0.65, "formation_energy_eV_per_atom": -1.432, "structure_is_by_analogy": true}, {"formula": "Ca2PdO4", "space_group": "Pbam", "share_of_atoms": 0.35, "formation_energy_eV_per_atom": -2.14, "structure_is_from": "OQMD"}], "energy_above_that_mixture_meV_per_atom": 58}, "structure": {"cell": {"a": 5.376, "c": 15.023}, "sites": [["Ca", "6c", 0, 0, 0.1368], ["Pd", "6c", 0, 0, 0.3383], ["O", "18f", 0.0165, 0.3818, 0.9267]], "relaxed_in": "r²SCAN", "before_relaxation": {"source": "a calculated one from the Open Quantum Materials Database", "space_group": "R-3", "cell": {"a": 5.419, "c": 14.9}, "sites": [["Ca", "6c", 0, 0, 0.1361], ["Pd", "6c", 0, 0, 0.3392], ["O", "18f", 0.0172, 0.3814, 0.9254]]}}, "notes_on_the_results": {"notes": ["Through its 6 O, Ca shares a face with 1 Pd, edges with 3 Ca, and corners with 9 Pd. Through its 6 O, Pd shares a face with 1 Ca, edges with 3 Pd, and corners with 9 Ca.", "The crystal lies 70 meV per atom above another structure of this formula, one built by analogy with a form of CaRhO₃, in space group P2_1/m. That structure has a formation energy of −1.692 eV per atom and 11.3 Å³ per atom, and is listed with 30 atoms in its primitive cell. On its own mesh of k-points, that structure's gap is 0.8 eV in r²SCAN (a full calculation, which looks between those k-points, may find it up to 1 eV narrower, or closed).", "No moments survive from a start with parallel spins.", "The band gap is indirect, from the zone-boundary point k = (0.5, 0, 0.5) to a point near k = (0.31, 0.39, 0.33). The least direct gap lies at a point near k = (0.22, 0.39, 0). Here k is in the reciprocal axes of the conventional cell."]}, "run_times": {"relaxation_and_ground_state": ["The learned potential PET-MAD, first guess at the structure, which DFT may not use (10 atoms): 12 s on 4 vCPUs (AMD EPYC).", "r²SCAN single point, 2 runs (10 atoms): 11 s (81 k-points, spin-polarised) and 16 s (7×7×7 k-mesh) on 4 vCPUs (Intel Xeon).", "r²SCAN relaxation (10 atoms, 81 k-points, 6 steps): 15 s on 4 vCPUs (Intel Xeon).", "r²SCAN single point with band energies, 2 runs (10 atoms, 81 k-points): 10 s (bands at 48 k-points) and 18 s (bands at 90 k-points) on 4 vCPUs (Intel Xeon).", "Together these used 5.5 vCPU-minutes."]}}